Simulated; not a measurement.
{"film": "amorphous In–Zn oxide (In:Zn = 5:1)", "defect": "an oxygen vacancy", "method": "Plane-wave PAW DFT in VASP 6.6.1, with the potentials In_d, Ga_d_GW, Zn, O and H, at 450 eV, in a periodic amorphous cell of about 72 metal atoms, made self-consistent at the one k-point (¼, ¼, ¼). Each run begins with a rough one in PBEsol, which in a charged cell gives a BRMIX warning, as it starts from neutral atoms. Every run is a single point at a structure that r²SCAN relaxed in our DFT code, in a cell that a learned potential had quenched. A defect's structure is a minimum from a search about one site. It needn't be the lowest there, nor its charge the stable one. The cell has one defect for about 100 O, and a uniform background cancels any charge. Its O are matched to the perfect film's by the least movement, which also names any vacant site, and a distance from the defect is from the nearest of that site and its H. r²SCAN and LAK are meta-GGAs, and HSE06 is a screened hybrid. A quadrupole coupling, as NMR sees it, is C_Q = eQV_zz/h, where V_zz is the largest principal value in size of the electric field gradient at the nucleus, with the atoms at rest and no spin. η is that tensor's asymmetry, from 0 to 1, and near 1 the sign of C_Q means little. Q is 2.85783 for ²H, −25.58 for ¹⁷O, 772 for ¹¹⁵In, 107 for ⁷¹Ga and 122 for ⁶⁷Zn, in mb (Pyykkö, Mol. Phys. 116, 1328, 2018), the last good to 8%. The cores are frozen, so their polarisation is left out. The atoms described are any H, any hydroxyl's O, the nearest metal to any H on metal and, where electrons are trapped, the nearby metal or pair of metals whose spheres gain most s electrons in r²SCAN. Beside an H, those must also match the metals that hold the electrons in our DFT code. If that leaves no O or no metal, the most changed one is added, which is that within 4 Å whose 1s level the defect moves most, up or down. In, Ga and Zn count as bonded to O within 2.65, 2.35 and 2.5 Å, and to H within 2.45, 2.2 and 2.25, and H to O within 1.3.", "film's_making": "The film is modelled by 7 cubic, periodic and stoichiometric cells of 174 atoms, with no surface and no hydrogen of their own. A learned potential cooled each from a melt, at 30 K/ps from 1,900 to 700 K, at no pressure. Most compositions were cooled more slowly, but those like this one then tend to crystallise. 1 more of this film's cells was dropped for beginning to crystallise. r²SCAN relaxed the cells to zero pressure, though a cube keeps a shear stress of about 1 GPa, and aged them: it put a vacancy (neutral, and +2) or a proton at each O, or a hydride beside each metal atom, relaxed, undid that and relaxed again, and kept any form that was over 0.04 eV lower with no O–O or metal–metal bond. A wider search can still find lower ones. A sputtered or ALD film isn't made so, and its structure may differ.", "known_errors": "Against PySCF's r²SCAN with all electrons in 11 small molecules, the gradients at In, Ga and Zn were on average 10 to 12% too small with the usual potentials, and 2 to 4% with semicore ones, which free the next s and p shells. With either they were about 4% too small at O, and 3% too large at H. In four cells of amorphous InGaZnO₄, semicore potentials raised In's by 10%, Ga's by 9% and Zn's by 4%. No value here is corrected for that. In five defects' cells with the usual potentials, a cutoff of 600 eV or four k-points moved an element's in r²SCAN by under 1% on average. No larger cell was tried, and no second code has repeated a film.", "lab_check": "Against seven measured couplings of Zn, Ga and O in crystalline oxides and hydroxides, r²SCAN's median miss was 20%, which misses our bar of 15%, LAK's 20% and HSE06's 18%. r²SCAN's were 20 to 26% too small at three Ga, 43% at the one Zn, and up to 17% too large at three O. With semicore potentials, which we tried afterwards, its median miss was 18%. We found none at In or H, or in a film.", "series": "Quadrupole couplings: oxygen vacancies in amorphous In–Zn oxide (In:Zn = 5:1)", "cell": {"name": "cell 5, site 156", "atoms_with_no_defect": "In60 Zn12 O102", "side_Å": 13.24, "film's_density_g/cm³": 6.63}, "charge": "+2", "metals_about_the_vacant_site_in_the_perfect_film": "In3", "atoms_within_4_Å_of_the_defect_or_described_below,_by_their_numbers_in_this_cell,_xyz_in_Å": "the vacant site: 0.00 0.00 0.00; O 94: -0.13 -1.08 -1.42; In 0: -0.75 -1.87 0.44; O 135: 0.20 -0.86 1.91; In 25: 0.03 0.97 -1.91; In 55: -0.33 1.12 2.45; O 124: -2.38 0.45 -1.76; Zn 63: 2.05 -1.08 1.98; O 77: 2.04 1.78 -1.46; O 78: 0.61 2.78 1.33; O 116: 3.01 0.39 1.09; O 136: -2.30 0.68 2.24; O 137: -2.81 -2.21 0.32; O 170: -0.20 3.01 -2.13; O 139: -0.35 -3.67 -0.55; In 33: 2.92 2.33 0.42; In 36: -1.71 -1.20 -3.15; O 123: -2.50 2.95 0.26; O 167: -0.30 0.28 -3.88; O 166: 3.20 -2.23 0.88", "about_this_form": ["A wider search in r²SCAN has since found a lower form at this site and charge."], "nuclei": [{"nucleus": "¹⁷O of atom 135", "is": "the most changed O within 4 Å", "neighbours_(and_how_many_O_each_metal_has)": "Zn at 1.86 Å (4 O), In at 2.03 Å (5 O), In at 2.12 Å (5 O)", "from_the_defect_Å": 2.11, "in_the_perfect_film": "Zn at 1.89 Å (4 O), In at 2.13 Å (6 O), In at 2.19 Å (6 O), In at 2.23 Å (5 O)", "moved_from_there_Å": 0.56, "in_the_perfect_film_in_r²SCAN": {"C_Q_MHz": -1.88, "η": 0.68}, "C_Q_MHz": {"r²SCAN": 3.1, "LAK": 2.85, "HSE06": 3.3}, "η": {"r²SCAN": 0.38, "LAK": 0.35, "HSE06": 0.41}}, {"nucleus": "¹¹⁵In of atom 25", "is": "the most changed metal within 4 Å", "neighbours": "O at 2.07, 2.11, 2.11, 2.21 and 2.47 Å; nearest metal In at 3.05 Å", "from_the_defect_Å": 2.14, "in_the_perfect_film": "O at 2.03, 2.05, 2.12, 2.31 and 2.39 Å; nearest metal In at 3.22 Å", "moved_from_there_Å": 0.32, "in_the_perfect_film_in_r²SCAN": {"C_Q_MHz": -318, "η": 0.94}, "C_Q_MHz": {"r²SCAN": -334, "LAK": -328, "HSE06": -356}, "η": {"r²SCAN": 0.78, "LAK": 0.78, "HSE06": 0.76}}], "other_atoms_within_4_Å": {"columns": "the atom (and its neighbours), its distance from the defect in Å, C_Q in MHz in the perfect film in r²SCAN, the same here in r²SCAN, LAK and HSE06, and η here in r²SCAN", "rows": ["O 94 (In4) 1.79 1.61 3.98 3.67 4.16 0.63", "In 0 (5 O, was 6 O) 2.06 -176 237 234 250 0.87", "In 55 (5 O) 2.71 132 -318 -315 -339 0.84", "O 124 (In4) 3.00 2.64 2.66 2.47 2.79 0.23", "Zn 63 (4 O) 3.05 -23.2 -22.8 -22.9 -23.9 0.34", "O 77 (In4) 3.07 1.26 -2.50 -2.43 -2.58 0.83", "O 78 (In4) 3.15 -2.74 3.42 3.19 3.61 0.62", "O 116 (In3Zn) 3.22 -1.18 1.54 1.40 1.64 0.33", "O 136 (In3) 3.28 -4.67 -4.07 -3.84 -4.26 0.74", "O 137 (In4) 3.59 1.46 -1.88 -1.86 -1.90 0.78", "O 170 (In3) 3.70 4.42 4.41 4.13 4.64 0.46", "O 139 (In4, was In3) 3.73 4.73 -1.82 -1.73 -1.90 0.50", "In 33 (6 O) 3.76 315 340 337 355 0.75", "In 36 (6 O) 3.78 127 148 147 155 0.42", "O 123 (In3) 3.87 2.93 3.40 3.03 3.66 0.66", "O 167 (In4) 3.90 2.96 2.33 2.16 2.50 0.83", "O 166 (In3Zn) 4.00 1.58 0.98 0.85 -1.12 0.99"]}, "run_times": ["r²SCAN ground state, with core levels and field gradients, in VASP, 2 runs (173 to 174 atoms): 475 to 566 s each on 16 vCPUs (AMD EPYC).", "LAK ground state, with core levels and field gradients, in VASP (173 atoms): 677 s on 16 vCPUs (Intel Xeon).", "HSE06 ground state, with core levels and field gradients, in VASP (173 atoms): 3,759 s on 16 vCPUs (AMD EPYC)."]}